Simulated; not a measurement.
{"formula": "C6H10Cl2Cu2N2O2", "space_group": "C2/c", "property": "spin–orbit splittings at the band edges", "method": {"name": "r²SCAN with spin–orbit coupling", "program": "dft", "known_error": "In our tests on 11 semiconductors with no atom heavier than tellurium, r²SCAN's split-off energies were typically 5% under the measured ones (in Carrier and Wei, arXiv:cond-mat/0403409), while its gaps are usually too narrow, and its spin splittings have had only one test against measurement (Sakano et al., arXiv:1205.3005)."}, "notes": ["The bands, and so the gap, were made self-consistent with spin–orbit coupling, with no atom moved.", "The crystal has an inversion, which with time reversal keeps every level twofold, so no band's spins are split.", "Coordinates of k are in the reciprocal axes of the conventional cell.", "The remaining notes are on the crystal's structure and ground state.", "r²SCAN binds monovalent Cu in halides too weakly against divalent Cu and the metal, by 0.3 to 0.5 eV for each Cu atom in our tests against measurement. So it makes the real CuCl, CuBr and CuI unstable, and halides with less Cu too stable.", "r²SCAN+rVV10 puts Cu's and Ag's filled d levels too high, so such a compound's gap is typically 0.6 to 1.1 eV too narrow, and can close."], "values": {"r²SCAN_gap_without_the_coupling_eV": 3.07, "r²SCAN_gap_with_the_coupling_eV": 3.07, "valence_top_at": "near k = (0.33, 0, 0.38)", "conduction_bottom_at": "zone-boundary point k = (1, 0, 0)", "valence_spin_splitting_meV": 0, "valence_spin_splitting_coefficient_α_eV_Å": 0, "conduction_spin_splitting_meV": 0, "conduction_spin_splitting_coefficient_α_eV_Å": 0}, "structure": {"cell": {"a": 13.391, "b": 13.189, "c": 6.196, "beta": 98.85}, "sites": [["N", "8f", 0.1103, 0.1824, 0.2748], ["H", "8f", 0.0377, 0.0892, 0.0285], ["H", "8f", 0.0375, 0.2758, 0.0276], ["H", "8f", 0.0948, 0.3407, 0.263], ["H", "8f", 0.0948, 0.0238, 0.2647], ["H", "8f", 0.1259, 0.1822, 0.4418], ["Cu", "8f", 0.2494, 0.1719, 0.1848], ["C", "8f", 0.0501, 0.2741, 0.2067], ["C", "8f", 0.0502, 0.0906, 0.2073], ["C", "8f", 0.157, 0.4167, 0.7039], ["O", "8f", 0.0966, 0.4729, 0.6296], ["Cl", "8f", 0.1984, 0.1569, 0.8008]], "relaxed_in": "r²SCAN+rVV10", "starting_structure": "a measured one from the Crystallography Open Database"}, "ground_state": {"method": "r²SCAN+rVV10", "program": "dft", "energy_above_hull_meV_per_atom": 223, "magnetic_order": "none"}, "notes_on_the_results": {"notes": ["Without the coupling, neither edge is a threefold level that lies clear of the other bands, so no split-off energy is given."]}, "run_times": {"this_property": ["r²SCAN single point, 2 runs (48 atoms): 8 s (24 k-points) and 16 s (80 k-points) on 16 vCPUs (AMD EPYC).", "r²SCAN single point with band energies, 2 runs (48 atoms, 24 k-points): 17 s (bands at 40 k-points) and 22 s (bands at 68 k-points) on 16 vCPUs (AMD EPYC).", "r²SCAN+SOC single point with band energies (48 atoms, 24 k-points, with a search for the band edges over many further k-points): 24 s on 16 vCPUs (AMD EPYC).", "Together these used 23 vCPU-minutes."]}}